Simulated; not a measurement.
{"fragment": "P", "formula": "P", "face": "tetragonal MoSi₂(110)", "about": "Part of a network of reactions for the thermal atomic layer deposition of MoSi2 on itself. The slab was cut from the crystal at rev-vdW-DF2's lattice (a = 3.215, c = 7.867 Å), and is 6.8 Å thick, with its lowest 50% of atoms held and Mo and Si outermost. In rev-vdW-DF2 its surface energy is 8% above that of the lowest face that was tried, (112), at chemical potentials midway between those of the film's equilibria with its two neighbouring solids. In rev-vdW-DF2's tests of this slab with Cl, CO and an adatom, a finer k-mesh than the energies' moved an energy of adsorption by up to 0.005 eV (0.2%), a wider cell (where the site was the same) by 0.007 eV (0.3%), and more held layers by 0.04 eV (2.1%), where the percentages are of those energies' mean size. The film is taken to be this form of the crystal, though it may grow in another, or be amorphous.", "method": "Plane-wave PAW DFT. rev-vdW-DF2 made the structures and vibrations, from starts that learned potentials proposed, and r²SCAN+rVV10, optB88-vdW and RPBE are single points on those structures. optB88-vdW is close kin to rev-vdW-DF2, so their agreement shows little, and RPBE has no dispersion, so it binds large fragments too weakly. A star marks what is adsorbed. Each fragment is alone in its cell on a clean face, where a film that grows is crowded and rough. Energies are electronic, with no zero-point energy unless they say so. The slab is Mo28Si56, with its lowest 42 atoms held, in a cell of 1.25 nm² by 22.5 Å, with a dipole correction. Its k-mesh is 2×2 shifted for structures and 3×3 for energies, which are extrapolated from a Gaussian smearing of 0.2 eV. Each energy had a search for lower electronic states. rev-vdW-DF2's also tested for a magnet, and the other methods have spin only where it found one. Free molecules and solids were relaxed in rev-vdW-DF2 too, in cells and meshes of their own, and each method has one cutoff for them and the slab. Atoms count as bonded within 1.22 times the sum of their covalent radii plus 0.1 Å, and hollows of different stacking aren't told apart. Wavenumbers are with the slab held still, so by the reduced mass the stretch of a bond to one of its atoms is too low, by up to about half where that atom is much the lighter.", "search": "The learned potential PET-MAD relaxed 32 starts, which were made by docking it at random sites. Another learned potential relaxed 48 more starts. DFT relaxed 2 of the proposed structures.", "known_errors": ["Against 9 binding energies of H, O and small molecules on Ru, Rh and Ir, derived from measurements, the mean absolute error was 0.33 eV (29% of the mean size) in rev-vdW-DF2, 0.49 (43%) in r²SCAN+rVV10, 0.33 (29%) in optB88-vdW and 0.29 (25%) in RPBE. In rev-vdW-DF2, all of them were too strong. RPBE's error is mostly that of NH₃ and two alkanes, which it binds too weakly or not at all. In rev-vdW-DF2, 7 differences between them of over 0.2 eV (0.61 on average) were 25% off, and 100% had the right sign. So rev-vdW-DF2 missed our pass mark (0.2 eV and 25%, with differences under 50% off and 85% right in sign). Trends between faces are barely tested. No measured case had a halogen, a precursor or a large ligand, or was on Mo or a compound.", "No measured case had B, Si, P, a bare cluster or a C–C scission, and the error in an energy of formation grows with each atom.", "A random 75 early fragments were searched again, about three times as hard and from another seed. In rev-vdW-DF2 that found a state over 0.1 eV lower (3% of a mean formation energy) in 6 of them, by at most 0.8 eV. The larger ones among them had had about 50 to 65 starts on PET-MAD, where later ones have 112."], "formation_energy_eV": {"reaction": "PH3(g) → P* + 1.5 H2(g)", "rev-vdW-DF2": -1.73, "r²SCAN+rVV10": -1.82, "optB88-vdW": -1.68, "RPBE": -1.38, "range": "0.44 eV, 27% of their mean size (0.14 eV without RPBE)", "signs": "agree"}, "in_rev-vdW-DF2": {"bonded": "P to 2 Mo and 2 Si", "bonds_to_the_slab_Å": {"P1–Si(s)": [2.24, 2.24], "P1–Mo(s)": [2.85, 2.85]}, "bader_charge_e": -1.11, "work_function_eV": {"clean": 4.45, "with_it": 4.64}, "d_band_centre_of_the_bonded_atoms_when_clean_eV": -0.11, "largest_move_of_a_slab_atom_Å": 0.16, "wavenumbers_cm-1": "104 260 362", "poses_and_their_eV_above_it_on_the_structures_mesh": [["P to 2 Mo and 2 Si", 0.0], ["P to 2 Mo and 2 Si", 0.11]], "structure_Å": "P1 0.00 0.00 1.70; Si(s) 1.40 -0.27 -0.03; Si(s) -1.40 0.27 -0.03; Mo(s) -0.42 -2.21 -0.05; Mo(s) 0.43 2.21 -0.05"}, "run_times": ["a search for a fragment's poses with the learned potential PET-MAD (85 atoms): 45 s on 16 vCPUs (AMD EPYC).", "relaxations with a learned potential, and not DFT (85 atoms): 5 s on one shared H100.", "rev-vdW-DF2 relaxation of a slab, 3 runs (84 to 85 atoms): 23 to 182 s each on 16 vCPUs (AMD EPYC, Intel Xeon).", "rev-vdW-DF2 single point on a slab, with a search for lower electronic states, 3 runs (84 to 85 atoms): 35 to 403 s each on 16 vCPUs (AMD EPYC, Intel Xeon).", "r²SCAN+rVV10 single point on a slab, with a search for lower electronic states, 2 runs (84 to 85 atoms): 146 to 251 s each on 16 vCPUs (AMD EPYC, Intel Xeon).", "optB88-vdW single point on a slab, with a search for lower electronic states, 2 runs (84 to 85 atoms): 30 to 63 s each on 16 vCPUs (AMD EPYC, Intel Xeon).", "RPBE single point on a slab, with a search for lower electronic states, 2 runs (84 to 85 atoms): 55 to 101 s each on 16 vCPUs (Intel Xeon).", "rev-vdW-DF2 force constants of an adsorbate by finite differences in the DFT code (85 atoms): 89 s on 16 vCPUs (AMD EPYC)."]}